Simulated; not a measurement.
{"formula": "NdFe4Al8", "space_group": "I4/mmm", "property": "surface energy and work function", "of": {"face": "(1 1 0)", "termination": "half a plane of NdFe2, with 2 Al at 1.40 Å beneath it as cut"}, "method": {"name": "r²SCAN on a slab", "program": "our DFT code", "known_error": "In our r²SCAN tests on four faces of Fe and Ni, work functions were 0.25 to 1.0 eV too low, and Fe's mean surface energy matched measurement; other magnets' are untested."}, "notes": ["The slab was started in the crystal's magnetic order, and no other was tried at the face.", "The surface stress is rough: in our test on one face of a metal, it went from 0.8 to 1.9 N/m with the mesh and the thickness.", "The moments are sizes, for each element's outermost atoms, however deep those lie. Each is within a sphere whose radius is about 0.4 of its atom's shortest bond, so a change in that bond at the face changes the value by that alone.", "The cut leaves half of one plane on each side, and a face that ends in a whole plane can have very different values.", "The cut breaks 25.6 Fe–Al (2.54 to 2.66 Å), 19.2 Nd–Al (3.03 to 3.20 Å), 12.8 Nd–Fe (3.36 Å) and 6.4 Al–Al (2.81 Å) bonds per nm², for the two new faces together.", "The slab is bare and stoichiometric. A learned potential (PET-OMat) chose its cut and starting positions, from which r²SCAN relaxed it. A reconstruction may have been missed, and no other thickness was tried.", "The remaining notes are on the crystal's structure and ground state.", "Nd is calculated as trivalent, with its 4f electrons held in the core, so their moment and levels are left out. Its PAW file is pslibrary's, regenerated with an added f projector that was set by agreement with VASP.", "r²SCAN can give a metal moments that are too large, or that the real one lacks, and can choose the wrong order."], "caution": "The crystal's structure or ground state is in some doubt; see the notes after the results.", "structure": {"cell": {"a": 8.807, "c": 5.01}, "sites": [["Nd", "2a", 0, 0, 0], ["Fe", "8f", 0.25, 0.25, 0.25], ["Al", "8i", 0.3437, 0, 0], ["Al", "8j", 0.2745, 0.5, 0]], "relaxed_in": "r²SCAN", "starting_structure": "a calculated one from the Materials Project", "slab": {"atoms": 52, "thickness_A": 12.5, "surface_cell": {"a": 5.01, "b": 12.46, "gamma": 90.0}}}, "values": {"surface_energy_J_per_m2": 1.98, "work_function_eV": 3.26, "tensile_surface_stress_averaged_over_directions_N_per_m": 0.7, "outer_atoms_move_out_from_slab_middle_A": {"Fe": -0.15, "Nd": 0.02}, "moment_within_spheres_of_topmost_atoms_μB": {"Fe": 2.77}, "their_moment_within_spheres_in_the_crystal_μB": {"Fe": 2.09}}, "ground_state": {"method": "r²SCAN", "program": "our DFT code", "energy_above_hull_meV_per_atom": 0, "magnetic_order_without_4f_moments": "ferromagnetic", "kind_of_order_is_decided_in_this_method": false}, "notes_on_the_results": {"notes": ["Another cut of this face gives 1.88 J/m², as the mean of its two sides.", "Another cut of this face gives 1.93 J/m², as the mean of its two sides.", "The remaining notes are on the crystal's structure and ground state.", "The magnetic order is undecided, since the lowest states are too close to rank with confidence."]}, "run_times": {"this_property": ["The learned potential PET-OMat, first guess at the structure, which DFT may not use (13 atoms): 9 s on 4 vCPUs (AMD EPYC).", "The learned potential PET-OMat, screening and relaxations of candidate slabs, 3 runs (at most 96 atoms): from 52 s (1 face) to 2.5 min (12 faces) on 16 vCPUs, summing to 4.5 min.", "Our DFT code, r²SCAN relaxation in a fixed cell, 6 runs (spin-polarised, cell with vacuum): from 69 s (26 atoms, 64 k-points, 5 steps) to 4.0 min (52 atoms, 24 k-points, 6 steps) on 16 vCPUs (AMD EPYC), summing to 14 min.", "Our DFT code, r²SCAN single point, 9 runs (spin-polarised): from 15 s (13 atoms, 11×11×11 k-mesh) to 7.4 min (52 atoms, 54 k-points, cell with vacuum) on 16 vCPUs (AMD EPYC), summing to 22 min.", "Our DFT code, r²SCAN single point, 2 runs (13 atoms, spin-polarised): 2.6 min (1,215 k-points) and 12 min (1,155 k-points) on 4 vCPUs (Intel Xeon).", "Together these used 12 vCPU-hours.", "These runs were for 6 cuts of its faces together."]}}